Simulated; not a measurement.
{"formula": "NbV2In", "space_group": "P4/mmm", "property": "Bader charges", "method": {"name": "r²SCAN, with Bader's analysis of the density", "program": "our DFT code", "known_error": "In our tests on over 100 crystals, our DFT code's and VASP's mean charges of an element differed by 0.01 e in the median, and by about 0.3 e at most, in perchlorates, where our DFT code's match a calculation with all the electrons."}, "notes": ["A Bader charge is not an oxidation state: in a salt it's usually smaller, and in an alloy it also counts how the atoms share the space.", "Our own script averages the atoms' charges, and gives any maximum of the density on a bond between two like atoms of a non-metal or metalloid to those atoms.", "Electrons between the atoms, as in an electride, count as an atom's unless the density has a maximum there.", "The remaining notes are on the crystal's structure and ground state.", "r²SCAN can give a metal moments that are too large, or that the real one lacks, and can choose the wrong order.", "r²SCAN's large moments on V made several metals' volumes over 5% too large in our tests."], "caution": "The crystal's structure or ground state is in some doubt; see the notes after the results.", "values": {"mean_charges_e": {"Nb": -0.03, "V": 0.32, "In": -0.61}, "mean_basin_volumes_Å3": {"Nb": 18.2, "V": 14.0, "In": 22.6}}, "structure": {"cell": {"a": 3.292, "c": 6.357}, "sites": [["Nb", "1a", 0, 0, 0], ["V", "2h", 0.5, 0.5, 0.2218], ["In", "1b", 0, 0, 0.5]], "relaxed_in": "r²SCAN", "starting_structure": "a calculated one from the Alexandria database"}, "ground_state": {"method": "r²SCAN", "program": "our DFT code", "energy_above_hull_meV_per_atom": 53, "magnetic_order": "antiferromagnetic"}, "notes_on_the_results": {"notes": ["The remaining notes are on the crystal's structure and ground state.", "The crystal lies 53 meV per atom above another structure of this formula, one from our own calculations in space group Fm-3m."]}, "run_times": {"this_property": ["Our DFT code, r²SCAN single point with Bader charges (8 atoms, 640 k-points, spin-polarised): 52 s on 4 vCPUs (Intel Xeon)."]}}